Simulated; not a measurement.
{"formula": "LaCeBr5", "space_group": "P2_1/m", "property": "electric field gradients and quadrupole couplings", "method": {"name": "r²SCAN+U (U = 1 eV on Ce)", "program": "dft", "known_error": "In our tests on 74 crystals, none a known magnet or with a U, 83 quadrupole couplings lay typically 10% from the measured ones, but small ones can be far off, and in four salts with nearly degenerate d orbitals Fe's Mössbauer splittings were mostly 1.6 to 3 times too large."}, "notes": ["The gradients are for atoms at rest. Vzz is the tensor's principal value of largest size. A coupling is the size of eQVzz/h, for the isotope's tabulated quadrupole moment Q (Stone, IAEA, INDC(NDS)-0833, 2021). A site's number counts its element's sites in the structure's order.", "Spin–orbit coupling is left out, which can move the gradients at and beside Ce. In our tests it moved some heavy elements' by next to nothing, and Bi's in Bi₂Se₃ by over half.", "The gradients are those of the magnetic state, whose order, uneven filling of the orbitals or slight distortion can give a site a gradient or an asymmetry that the structure's symmetry forbids. Where it makes a site's atoms differ, the largest is given. An NQR line leaves out the hyperfine field of that order, which would split it.", "The remaining notes are on the crystal's structure and ground state.", "In our tests on UO₂, CeO₂ and CeF₃, the gap in r²SCAN+U was about 1 to 3 eV too narrow (against the measured gaps in Chen and Kaltsoyannis, J. Phys. Chem. C 126, 11426, 2022; Lukens et al., Chemical Science, 2023; and Itoh et al., Journal of Luminescence, 2009).", "r²SCAN+U can choose the wrong magnetic order, or give one to a crystal that really has none."], "caution": "Some of these results are doubtful; see the notes after them.", "values": {"sites": {"La": {"Vzz_1e21_V_per_m2": 5.72, "asymmetry": 0.81, "isotope": "139La", "quadrupole_coupling_size_MHz": 28.5, "highest_NQR_line_MHz": 5.67}, "Ce": {"Vzz_1e21_V_per_m2": null}, "Br1": {"Vzz_1e21_V_per_m2": -6.71, "asymmetry": 0.92, "Vzz_axis": "at 72° to its shortest bond (to La)", "isotope": "79Br", "quadrupole_coupling_size_MHz": 50.1, "highest_NQR_line_MHz": 28.3}, "Br2": {"Vzz_1e21_V_per_m2": -6.66, "asymmetry": 0.76, "Vzz_axis": "at 70° to its shortest bond (to Ce)", "isotope": "79Br", "quadrupole_coupling_size_MHz": 49.7, "highest_NQR_line_MHz": 27.2}, "Br3": {"Vzz_1e21_V_per_m2": -3.13, "asymmetry": 0.41, "Vzz_axis": "at 32° to its shortest bond (to Ce)", "isotope": "79Br", "quadrupole_coupling_size_MHz": 23.4, "highest_NQR_line_MHz": 12.0}, "Br4": {"Vzz_1e21_V_per_m2": -13.7, "asymmetry": 0.73, "Vzz_axis": "at 89° to its shortest bond (to Ce)", "isotope": "79Br", "quadrupole_coupling_size_MHz": 102, "highest_NQR_line_MHz": 55.4}, "Br5": {"Vzz_1e21_V_per_m2": -3.23, "asymmetry": 0.42, "Vzz_axis": "at 39° to its shortest bond (to Ce)", "isotope": "79Br", "quadrupole_coupling_size_MHz": 24.1, "highest_NQR_line_MHz": 12.4}}}, "structure": {"cell": {"a": 7.887, "b": 4.281, "c": 13.595, "beta": 90.91}, "sites": [["La", "2e", 0.068, 0.25, 0.3365], ["Ce", "2e", 0.5713, 0.25, 0.843], ["Br", "2e", 0.1508, 0.25, 0.5677], ["Br", "2e", 0.3095, 0.25, 0.0124], ["Br", "2e", 0.6573, 0.25, 0.6239], ["Br", "2e", 0.6689, 0.25, 0.2294], ["Br", "2e", 0.9554, 0.25, 0.8238]], "relaxed_in": "r²SCAN+U (U = 1 eV on Ce)", "starting_structure": "a calculated one from the Alexandria database"}, "ground_state": {"method": "r²SCAN+U", "program": "dft", "energy_above_hull_meV_per_atom": 1, "magnetic_order": "ferromagnetic", "kind_of_order_is_decided_in_this_method": false}, "notes_on_the_results": {"notes": ["In 10²¹ V/m², Vzz comes out as −3.41 (asymmetry 0.44) at Ce. That isn't given as a value, since the f shell may be partly filled, and this calculation can't be relied on for which of its orbitals are filled.", "By Löwdin's projections, Br1's p orbital along the axis of Vzz holds 1.84 electrons, and the two across it 1.76 each on average; Br2's p orbital along the axis of Vzz holds 1.84 electrons, and the two across it 1.77 each on average; Br4's p orbital along the axis of Vzz holds 1.89 electrons, and the two across it 1.76 each on average. These counts move charge from anions to cations, so they compare only between sites with like neighbours, and to about 0.03 electron. In our tests an imbalance of under 0.2 electron followed the gradient poorly.", "Where the asymmetry is near 1, Vzz's sign and axis say little.", "The remaining notes are on the crystal's structure and ground state.", "The magnetic order is undecided, since the lowest states are too close to rank with confidence.", "The gap depends on the order: in r²SCAN+U and on the same k-points, another state, with opposed spins and no net moment, has a gap that is 0.08 eV wider.", "The electrons with a U may settle in several states, and this is the lowest that a search found in this cell."]}, "run_times": {"this_property": ["r²SCAN+U single point with electric field gradients (14 atoms, 96 k-points, spin-polarised): 2.4 min on 16 vCPUs (Intel Xeon).", "r²SCAN+U single point (14 atoms, 96 k-points, spin-polarised): 56 s on 16 vCPUs (AMD EPYC).", "Together these used 53 vCPU-minutes."]}}